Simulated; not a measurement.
{"formula": "TbCuW2O8", "space_group": "P-1", "property": "orbital make-up of the electronic states", "method": {"name": "r²SCAN, with Löwdin's projections of the states", "program": "our DFT code", "known_error": "In our tests on 61 crystals, our DFT code and VASP agreed within 0.05 eV on a centre and 1 point on a share nine times in ten, but another choice of orbitals often changes a share by 10 to 60% of itself, and typically moves a centre by 0.1 eV, or by 0.3 for an early metal's d and 0.7 for a metal's p."}, "notes": ["Our DFT code projects the states on free atoms' orbitals, made orthogonal by Löwdin's method, and our own script averages over energy, so counts and shares are approximate.", "A shell's centre is the mean energy of the middle 80% of its filled states, over all its element's atoms, and its marks are the means around their 10% and 90% points. Its count includes its share of the bonds, so a formally empty shell has one too.", "What a shell has below the lowest energy that is counted, as in the 2s bands of N, O and F, is left out, so its count can be short.", "Energies are from the valence-band top, and states are counted down to −12 eV. A shell may have gaps between its marks, so its centre is a mean and needn't be a level. Weight in a distant band can pull a mark far out, and the centre too.", "The shares of the highest filled and the lowest empty state are means over any states that are degenerate with them. Those within 0.3 eV can differ, since a flatter band nearby can outweigh that state.", "The rest of the states lies in shells that aren't named, such as most elements' outer s, or in no orbital, as between the atoms. Most metals' empty p shells aren't projected on, so their neighbours' counts and shares take in part of that weight.", "The d shell of Tb is wide enough to take in part of the neighbours' states, so its weight in the filled states can be too high.", "These states are calculated without spin–orbit coupling, which would split W 5d.", "The remaining notes are on the crystal's structure and ground state.", "Tb is calculated as trivalent, with its 4f electrons held in the core, so their moment and levels are left out. Its PAW file is pslibrary's, regenerated with an added f projector that was set by agreement with VASP.", "r²SCAN binds monovalent Cu in oxides too weakly against divalent Cu and the metal, by about 0.1 eV for each Cu atom in our test against measurement. So it makes Cu₂O unstable against CuO and Cu, though the real one is stable. Tb's filled 4f level can really lie above the anions' bands, and narrow the gap greatly.", "r²SCAN puts Cu's and Ag's filled d levels too high, so such a compound's gap is typically 0.8 to 1.5 eV too narrow, and can close.", "The ground state's values with spin–orbit coupling are our DFT code's without it, plus the changes that VASP finds in r²SCAN, since our DFT code can't add it with our PAW files that hold 4f electrons in the core."], "structure": {"cell": {"a": 6.981, "b": 7.255, "c": 7.339, "alpha": 114.51, "beta": 115.66, "gamma": 90.69}, "sites": [["Tb", "2i", 0.1757, 0.2849, 0.4507], ["Cu", "2i", 0.2732, 0.6851, 0.0642], ["W", "2i", 0.2526, 0.2962, 0.0196], ["W", "2i", 0.3513, 0.8914, 0.7034], ["O", "2i", 0.0311, 0.3073, 0.0862], ["O", "2i", 0.1345, 0.9833, 0.8007], ["O", "2i", 0.1712, 0.334, 0.7738], ["O", "2i", 0.1799, 0.6325, 0.5562], ["O", "2i", 0.2853, 0.9825, 0.5013], ["O", "2i", 0.3838, 0.1832, 0.2641], ["O", "2i", 0.4515, 0.5446, 0.2442], ["O", "2i", 0.4844, 0.8288, 0.0172]], "relaxed_in": "r²SCAN", "starting_structure": "a measured one from the Crystallography Open Database"}, "values": {"filled_shells": {"Tb 5d": {"electrons_per_atom": 1.1, "centre_eV": -5.24, "lower_mark_eV": -7.3, "upper_mark_eV": -3.0}, "Cu 3d": {"electrons_per_atom": 9.7, "centre_eV": -0.67, "lower_mark_eV": -2.9, "upper_mark_eV": -0.1}, "W 5d": {"electrons_per_atom": 3.1, "centre_eV": -6.16, "lower_mark_eV": -7.5, "upper_mark_eV": -3.7}, "O 2p": {"electrons_per_atom": 4.8, "centre_eV": -4.58, "lower_mark_eV": -7.0, "upper_mark_eV": -2.8}}, "shares_within_0.3_eV_of_the_valence_band_top_percent": {"Cu 3d": 77, "O 2p": 16, "W 5d": 3, "Tb 5d": 1, "the rest": 3}, "shares_within_0.3_eV_of_the_conduction_band_bottom_percent": {"W 5d": 64, "O 2p": 24, "Tb 5d": 5, "Cu 3d": 4, "the rest": 4}, "shares_of_the_highest_filled_state_percent": {"Cu 3d": 74, "O 2p": 19, "W 5d": 4, "the rest": 3}, "shares_of_the_lowest_empty_state_percent": {"W 5d": 60, "O 2p": 23, "Tb 5d": 9, "Cu 3d": 5, "the rest": 3}}, "ground_state": {"method": "r²SCAN", "program": "our DFT code", "energy_above_hull_meV_per_atom": 22, "magnetic_order_without_4f_moments": "none"}, "run_times": {"this_property": ["Our DFT code, r²SCAN single point with density of states (24 atoms, 80 k-points, 810-point k-mesh for the density of states): 87 s on 16 vCPUs (AMD EPYC)."]}}